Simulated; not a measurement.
{"property": "hyperfine couplings of a paramagnetic defect, as ESR and ENDOR would see them", "host": "hexagonal La₂O₃", "formula": "La2O3", "defect": "Co on a site of La", "symbol": "Co_La", "charge": -2, "spin_S": "1", "method": "Every coupling is calculated by DFT, and not measured, in the plane-wave PAW program VASP 6.6.1 (a patched build), with the tensors as in Szász, Hornos, Marsman and Gali (Phys. Rev. B 88, 075202). Each is under its method's name: the screened hybrid HSE06; DD-PBE0, an unscreened hybrid with a share of 1/ε∞ = 0.225 of exact exchange (with ε∞ from r²SCAN in our DFT code); the meta-GGA r²SCAN; or the GGA PBEsol. With less exact exchange a trapped carrier tends to spread further. The cell has 120 sites, on r²SCAN's lattice from our DFT code, with the Γ point alone, a cutoff of 400 eV and the PAW files Co_pv, La_GW and O. The starting structure and the spin came from an earlier search over sites, shapes and spins, in r²SCAN and HSE06 in our DFT code. HSE06 relaxed it at that spin, aiming at forces under 0.05 eV/Å. Each method was then made self-consistent at that one structure and spin, from HSE06's orbitals. The contact term includes VASP's perturbative term for the core's polarisation at Co and O, which VASP finds with a GGA's potential in every method. It leaves out the frozen core's polarisation at La. No quadrupole coupling is given for La, as the field gradient there depends too much on the PAW file or on spin–orbit coupling. No zero-field splitting is given, since this method can't give one for spins on heavier atoms or on separate anions. The calculation is scalar-relativistic, with no spin–orbit coupling, and so has no g shift and no orbital term. It has no vibrations either. Nuclear spins, moments and abundances are from EasySpin's table, after Stone (IAEA INDC(NDS)-0658 and 0650).", "lab_check": "For transition-metal guests' own nuclei, the method missed its check against 28 measured couplings: HSE06's median error in a coupling's size was 39%, with 8 within 30%. DD-PBE0's was 39%, r²SCAN's 51% and PBEsol's 48%. Even the 16 d³ and d⁵ ions of V to Fe, which have little orbital moment, were all too small in size in HSE06, by 30 to 57%. The 5 d⁷ and d⁸ ions of Co, Ni and Cu, whose orbital term is left out, were all too large, by 15 to 216%. For nuclei other than transition-metal guests' own, the method passed its check against 73 measured couplings of 45 centres: HSE06's median error in a coupling's size was 7%, with 65 within 30%. DD-PBE0's was 7%, r²SCAN's 10% and PBEsol's 19%. HSE06's median error in 16 measured quadrupole couplings' sizes was 8%, and 58 of 71 centres had the point group of their source's model. Signs weren't checked, and many of the measured values were read from abstracts or from others' tables. Another 8 measured centres have no finished calculation.", "known_error": "In tests in HSE06 on a few centres, the largest coupling of the atom with the most spin changed by up to 7% in a cell twice as large (5 centres, in SiC, AlN, Si₃N₄ and HfO₂), by up to 3% with a higher cutoff and finer grids (9 centres), and by under 1% when relaxed further (10). In the first two of those tests, weaker couplings changed by up to 11% and 6%. All of those were at the Γ point. For five more centres in smaller cells of InGaZnO₄, In₂O₃ and ZnO, three of them at a mean-value point, the higher cutoff and finer grids changed none by over 4%. In narrower gaps the spin reaches further, and the errors are larger: for Se⁺ in Si, in PBEsol, 512 sites on a mesh changed the nearest Si's coupling by about 20%, and a weaker one by over a factor of two. Each PAW file was tested on a few small radicals or free ions, against all-electron X2C in PySCF in the same functional, with the coupling's operator by our own code. Each isotope below has VASP's error in a for the worst test with s-like spin, and for the worst with pure p or d spin, whose a comes from polarisation alone, where there was such a test. Those errors are percentages of the all-electron HSE06 value, and a positive one lies on the side away from zero. With p or d spin, much of r²SCAN's and PBEsol's difference from HSE06 in a is this error in the core's treatment, so b and the atoms' spins compare the functionals more fairly. The field gradients weren't tested in that way. Quadrupole couplings of B, Zn, Ga, Ge and In may be somewhat off. Searching 47 defects again, with three times the random moves, found a state that was over 0.1 eV lower at 5 of their 154 stable charges (3%), all in oxides.", "definitions": "Couplings are for H = S·A·I, with the state's whole spin S, and include the sign of the isotope's magnetic moment. The isotropic part a is the contact term. The axial part b is half of the dipolar principal value of largest size, so an axial tensor has a + 2b along its axis and a − b across it. At g = 2, 28.0 MHz splits a line by 1 mT. Vzz is the electric field gradient's principal value of largest size, and η is |Vxx − Vyy|/|Vzz|. In the methods other than HSE06, b and Vzz are from the principal values whose axes lie nearest to HSE06's. An atom's spin is the net spin, in electrons, of all the space that is nearer to it than to any other atom, so a vacancy's is shared among its neighbours. The parts by angular momentum are those within its PAW sphere, which misses much of a diffuse orbital and can take in some of a neighbour's. Places are in Å from the defect's middle. They and the axes are in the Cartesian frame of the primitive cell below. A small v is a vacancy.", "notes": ["Spin lies in the d shell of Co. Except in high-spin d⁵ and octahedral d³, the missing orbital term can change its couplings by up to a factor of three, or even their sign."], "structure_in_HSE06": {"in_words": "One Co lies between the sites, with 3 O at 1.91 to 2.29 Å and 2 La at 3.08 to 3.10 Å. A 7-fold site of La is empty, 1.08 Å from the Co. Of the host's other atoms, these have drawn together: O–La from 3.68 to 2.63 Å.", "atoms_as_element_x_y_z_spin": ["Co 0.46 -0.26 -0.14 1.99", "O -0.43 -1.90 -0.54 0.02", "O 1.44 1.33 -0.53 0.02", "O 1.68 -0.98 1.65 0.03", "O -2.53 1.47 -0.64 0.00", "O -2.68 -1.05 1.77 0.00", "La 3.48 0.22 0.14 -0.01", "La 1.55 -3.14 0.13 -0.01", "O -0.44 2.90 1.75 0.00", "O -0.48 0.30 -3.25 0.01", "La 1.56 1.38 -2.95 -0.01", "La -0.42 -2.02 -2.96 -0.01", "O -0.46 0.32 3.73 0.00", "O 3.55 -2.05 -0.52 -0.01", "La -0.49 -1.95 3.07 0.00", "La 1.50 1.44 3.11 0.00", "La -2.43 1.43 3.10 0.00", "O 3.51 0.26 -2.28 -0.01", "O 1.53 -3.16 -2.30 -0.01"]}, "spin_on_all_atoms_by_element": {"HSE06": {"Co": 1.99, "La": -0.04, "O": 0.04}, "DD-PBE0": {"Co": 1.99, "La": -0.04, "O": 0.05}, "r²SCAN": {"Co": 1.95, "La": -0.04, "O": 0.09}, "PBEsol": {"Co": 1.89, "La": -0.04, "O": 0.15}}, "isotopes": {"⁵⁹Co": {"I": "7/2", "γ/2π_MHz/T": 10.077, "Q_barn": 0.42, "natural_abundance_percent": 100.0, "tests_on_radicals": {"with pure d spin": {"all_electron_a_in_HSE06_MHz": -307, "VASP's_error_percent": {"HSE06": 6, "r²SCAN": 34, "PBEsol": 7}}}}, "¹⁷O": {"I": "5/2", "γ/2π_MHz/T": -5.774, "Q_barn": -0.0256, "natural_abundance_percent": 0.038, "tests_on_radicals": {"with s-like spin": {"all_electron_a_in_HSE06_MHz": -275, "VASP's_error_percent": {"HSE06": 3, "r²SCAN": 15, "PBEsol": 6}}, "with pure p spin": {"all_electron_a_in_HSE06_MHz": -58.8, "VASP's_error_percent": {"HSE06": 5, "r²SCAN": 69, "PBEsol": 19}}, "VASP's_error_in_b_in_HSE06_percent": 2}}, "¹³⁹La": {"I": "7/2", "γ/2π_MHz/T": 6.061, "Q_barn": 0.2, "natural_abundance_percent": 99.91, "tests_on_radicals": {"with pure d spin": "none", "with s-like spin": {"all_electron_a_in_HSE06_MHz": 2920, "VASP's_error_percent": {"HSE06": -8, "r²SCAN": -11, "PBEsol": -17}}, "VASP's_error_in_b_in_HSE06_percent": -2}}}, "about_the_shells": "No symmetry was imposed on the runs. The approximate point group has those of the crystal's operations that keep the nearby atoms within 0.07 Å (0.2 Å in a flexible network, if its bonds match), and the main spins and their couplings within 15%, in HSE06 or on a mesh if one was run. Spins and tensors are averaged over it, since the supercell and its k-point often have less symmetry than the defect. Where they split like nuclei by more than that, the group found is too low. A shell is the nuclei of one element that lie about as far from the defect's middle and whose principal values match within about 5% of the largest, by symmetry or by chance. Its values are their mean, and its place, neighbours and axis are those of one of them. Only the defect's own atoms, those with the most spin and the most strongly coupled are given, and none that lies nearly as close to the defect's image in the next cell. The values are for one frozen structure, whose spin can be gathered on fewer atoms than ESR finds. A real centre that hops or tunnels between like distortions shows their average, and one on another of the host's sites may differ.", "approximate_point_group": "C1", "shells": [{"nucleus": "⁵⁹Co", "count": 1, "role": "the defect's own and the one with the most spin in HSE06", "place_Å": "0.46 -0.26 -0.14", "neighbours": "3 O at 1.91 to 2.29 Å and 2 La at 3.08 to 3.10 Å", "spin_on_each_atom": {"HSE06": 1.994, "DD-PBE0": 1.985, "r²SCAN": 1.949, "PBEsol": 1.891}, "spin_in_its_sphere_in_HSE06": {"s": 0.009, "p": 0.015, "d": 1.974}, "isotropic_a_MHz": {"HSE06": -148, "DD-PBE0": -138, "r²SCAN": -82.1, "PBEsol": -55.2}, "core's_part_of_a_in_HSE06_MHz": -252, "axial_b_MHz": {"HSE06": -33.9, "DD-PBE0": -33.7, "r²SCAN": -24.1, "PBEsol": -37.2}, "principal_values_in_HSE06_MHz": [-216, -132, -96.5], "axis_of_b_in_HSE06": "0.85 -0.49 0.18", "quadrupole_coupling_eQVzz/h_MHz": {"HSE06": 102, "DD-PBE0": 98.9, "r²SCAN": 106, "PBEsol": 69.7}, "η_in_HSE06": 0.15}, {"nucleus": "¹⁷O", "count": 1, "place_Å": "1.68 -0.98 1.65", "from_the_nearest_atom_with_the_most_spin_Å": 2.29, "neighbours": "1 Co at 2.29 Å and 5 La at 2.54 to 2.84 Å", "spin_on_each_atom": {"HSE06": 0.027, "DD-PBE0": 0.028, "r²SCAN": 0.036, "PBEsol": 0.058}, "spin_in_its_sphere_in_HSE06": {"s": 0.003, "p": 0.026}, "isotropic_a_MHz": {"HSE06": -12.4, "DD-PBE0": -12.4, "r²SCAN": -14.1, "PBEsol": -13.6}, "core's_part_of_a_in_HSE06_MHz": 2.11, "axial_b_MHz": {"HSE06": -3.14, "DD-PBE0": -3.25, "r²SCAN": -3.76, "PBEsol": -5.19}, "principal_values_in_HSE06_MHz": [-18.6, -9.42, -9.03], "axis_of_b_in_HSE06": "0.51 -0.29 0.81", "quadrupole_coupling_eQVzz/h_MHz": {"HSE06": -0.74, "DD-PBE0": -0.78, "r²SCAN": -0.99, "PBEsol": -1.47}, "η_in_HSE06": 0.49}, {"nucleus": "¹³⁹La", "count": 1, "place_Å": "3.45 -2.01 3.15", "from_the_nearest_atom_with_the_most_spin_Å": 4.78, "neighbours": "7 O at 2.38 to 2.76 Å", "spin_on_each_atom": {"HSE06": 0.002, "DD-PBE0": 0.002, "r²SCAN": 0.002, "PBEsol": 0.003}, "spin_in_its_sphere_in_HSE06": {"d": 0.001, "f": 0.001}, "isotropic_a_MHz": {"HSE06": 4.58, "DD-PBE0": 4.79, "r²SCAN": 6.28, "PBEsol": 8.05}, "axial_b_MHz": {"HSE06": 0.69, "DD-PBE0": 0.73, "r²SCAN": 0.85, "PBEsol": 1.48}, "principal_values_in_HSE06_MHz": [5.96, 3.93, 3.86], "axis_of_b_in_HSE06": "0.77 -0.46 0.43"}, {"nucleus": "¹⁷O", "count": 2, "place_Å": "-0.43 -1.90 -0.54", "from_the_nearest_atom_with_the_most_spin_Å": 1.91, "neighbours": "1 Co at 1.91 Å and 3 La at 2.39 to 2.43 Å", "spin_on_each_atom": {"HSE06": 0.019, "DD-PBE0": 0.021, "r²SCAN": 0.03, "PBEsol": 0.049}, "spin_in_its_sphere_in_HSE06": {"p": 0.012}, "isotropic_a_MHz": {"HSE06": -1.63, "DD-PBE0": -1.56, "r²SCAN": -3.2, "PBEsol": -1.6}, "core's_part_of_a_in_HSE06_MHz": 1.21, "axial_b_MHz": {"HSE06": -1.9, "DD-PBE0": -1.97, "r²SCAN": -2.33, "PBEsol": -3.08}, "principal_values_in_HSE06_MHz": [-5.43, 1.17, -0.65], "axis_of_b_in_HSE06": "0.77 0.23 -0.60", "quadrupole_coupling_eQVzz/h_MHz": {"HSE06": -2.24, "DD-PBE0": -2.26, "r²SCAN": -2.31, "PBEsol": -2.33}, "η_in_HSE06": 0.52}, {"nucleus": "¹³⁹La", "count": 1, "place_Å": "3.48 0.22 0.14", "from_the_nearest_atom_with_the_most_spin_Å": 3.08, "neighbours": "7 O at 2.36 to 2.74 Å and 1 Co at 3.08 Å", "spin_on_each_atom": {"HSE06": -0.013, "DD-PBE0": -0.013, "r²SCAN": -0.014, "PBEsol": -0.018}, "spin_in_its_sphere_in_HSE06": {"p": -0.001, "d": -0.005, "f": -0.002}, "isotropic_a_MHz": {"HSE06": -4.17, "DD-PBE0": -3.86, "r²SCAN": -3.65, "PBEsol": -3.64}, "axial_b_MHz": {"HSE06": -0.56, "DD-PBE0": -0.55, "r²SCAN": -0.47, "PBEsol": -0.54}, "principal_values_in_HSE06_MHz": [-5.28, -3.83, -3.4], "axis_of_b_in_HSE06": "0.64 0.57 0.52"}, {"nucleus": "¹³⁹La", "count": 1, "place_Å": "1.55 -3.14 0.13", "from_the_nearest_atom_with_the_most_spin_Å": 3.1, "neighbours": "7 O at 2.37 to 2.71 Å and 1 Co at 3.10 Å", "spin_on_each_atom": {"HSE06": -0.013, "DD-PBE0": -0.012, "r²SCAN": -0.013, "PBEsol": -0.017}, "spin_in_its_sphere_in_HSE06": {"p": -0.001, "d": -0.005, "f": -0.002}, "isotropic_a_MHz": {"HSE06": -3.78, "DD-PBE0": -3.52, "r²SCAN": -3.24, "PBEsol": -3.4}, "axial_b_MHz": {"HSE06": -0.52, "DD-PBE0": -0.52, "r²SCAN": -0.45, "PBEsol": -0.52}, "principal_values_in_HSE06_MHz": [-4.82, -3.45, -3.06], "axis_of_b_in_HSE06": "0.18 0.83 -0.53"}, {"nucleus": "¹³⁹La", "count": 2, "place_Å": "-2.40 -3.08 0.13", "from_the_nearest_atom_with_the_most_spin_Å": 4.02, "neighbours": "7 O at 2.36 to 2.80 Å", "spin_on_each_atom": {"HSE06": 0.002, "DD-PBE0": 0.002, "r²SCAN": 0.002, "PBEsol": 0.003}, "spin_in_its_sphere_in_HSE06": {"d": 0.001}, "isotropic_a_MHz": {"HSE06": 3.39, "DD-PBE0": 3.59, "r²SCAN": 5.16, "PBEsol": 6.98}, "axial_b_MHz": {"HSE06": 0.42, "DD-PBE0": 0.46, "r²SCAN": 0.6, "PBEsol": 1.11}, "principal_values_in_HSE06_MHz": [4.24, 3.05, 2.88], "axis_of_b_in_HSE06": "0.81 0.53 -0.26"}, {"nucleus": "¹³⁹La", "count": 2, "place_Å": "-0.42 -2.02 -2.96", "from_the_nearest_atom_with_the_most_spin_Å": 3.43, "neighbours": "7 O at 2.33 to 2.99 Å", "spin_on_each_atom": {"HSE06": -0.005, "DD-PBE0": -0.005, "r²SCAN": -0.004, "PBEsol": -0.004}, "spin_in_its_sphere_in_HSE06": {"d": -0.002}, "isotropic_a_MHz": {"HSE06": -2.94, "DD-PBE0": -2.84, "r²SCAN": -2.3, "PBEsol": -1.89}, "axial_b_MHz": {"HSE06": -0.31, "DD-PBE0": -0.3, "r²SCAN": -0.28, "PBEsol": -0.34}, "principal_values_in_HSE06_MHz": [-3.55, -2.72, -2.54], "axis_of_b_in_HSE06": "0.88 0.33 0.34"}], "agreement_between_methods": {"about": "Each is against HSE06. The overlap is 1 − Σ|s − s′|/Σ(|s| + |s′|) over all atoms, and is 1 where their spins are the same. The counts and the mean are over the shells above that have a principal value of 5 MHz or more in HSE06, and the mean is of the changes' sizes, in the principal value whose axis lies nearest to that of HSE06's largest. DD-PBE0 has nearly HSE06's share of exact exchange in this host, so their agreement is little test.", "DD-PBE0": {"overlap_of_the_atoms'_spins": 1.0, "shells_with_the_same_sign_of_a": "5 of 5", "same_strongest_shell": true, "mean_change_in_the_largest_principal_value_percent": 4}, "r²SCAN": {"overlap_of_the_atoms'_spins": 0.98, "shells_with_the_same_sign_of_a": "5 of 5", "same_strongest_shell": true, "mean_change_in_the_largest_principal_value_percent": 29}, "PBEsol": {"overlap_of_the_atoms'_spins": 0.95, "shells_with_the_same_sign_of_a": "5 of 5", "same_strongest_shell": true, "mean_change_in_the_largest_principal_value_percent": 41}}, "host_crystal": {"space_group": "P-3m1", "primitive_cell_Å": ["3.9352 0.0000 0.0000", "-1.9676 3.4080 0.0000", "0.0000 0.0000 6.1270"], "supercell_matrix": [[2, 4, 0], [2, -2, 0], [-1, -2, -2]], "nearest_image_Å": 13.6}, "run_times": ["a rough start in PBEsol or PBEsol+U, an HSE06 relaxation, and the couplings in HSE06 and then in the three other methods, in VASP (120 atoms): 11,301 s on 16 vCPUs (AMD EPYC)."]}